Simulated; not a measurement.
{"formula": "Ca2MgBi2", "space_group": "Cmc2_1", "property": "band gap", "method": {"name": "HSE06, without phonons or spin–orbit coupling, but for the values that name the coupling", "program": "dft", "known_error": "In our tests on 56 compounds of Tl, Pb or Bi, HSE06 without spin–orbit coupling missed the measured gap by 0.5 eV on average, and was usually too wide."}, "notes": ["The change that spin–orbit coupling makes to the gap is from HSE06 made self-consistent with it.", "The gap with the coupling is the one to compare with measurement.", "In our tests on 16 gaps under 4 eV, HSE06 with the coupling was 0.2 eV narrower than measured on average, and it can be 1 eV narrower in an ionic crystal.", "Coordinates of k are in the reciprocal axes of the conventional cell.", "The remaining notes are on the crystal's structure and ground state.", "The ground state's two gaps alone don't show whether spin–orbit coupling has inverted the bands."], "caution": "Some of these results are doubtful; see the notes after them.", "values": {"band_gap_eV": 0.73, "gap_type": "indirect", "valence_top_at": "Γ", "conduction_bottom_at": "zone-boundary point k = (0, 1, 0)", "least_direct_gap_eV": 1.02, "least_direct_gap_at": "Γ", "band_gap_with_spin_orbit_eV": 0.2, "least_direct_gap_with_spin_orbit_eV": 0.51}, "structure": {"cell": {"a": 4.726, "b": 17.624, "c": 7.444}, "sites": [["Ca", "4a", 0, 0.023, 0], ["Ca", "4a", 0, 0.1982, 0.3198], ["Mg", "4a", 0, 0.401, 0.1697], ["Bi", "4a", 0, 0.178, 0.7752], ["Bi", "4a", 0, 0.433, 0.7798]], "relaxed_in": "r²SCAN+rVV10", "starting_structure": "a calculated one from the Open Quantum Materials Database"}, "ground_state": {"method": "r²SCAN+rVV10", "program": "dft", "energy_above_hull_meV_per_atom": 0, "band_gap_eV": 0.6, "band_gap_with_spin_orbit_eV": 0.13, "magnetic_order": "none"}, "notes_on_the_results": {"notes": ["In so narrow a gap the coupling may have inverted the bands, which this calculation doesn't check."]}, "run_times": {"this_property": ["HSE06 single point with band energies, 2 runs (10 atoms, bands at 2 k-points): 34 s (36 k-points) and 40 s (48 k-points) on 16 vCPUs (AMD EPYC).", "HSE06+SOC single point (10 atoms, 36 k-points): 2.4 min on 16 vCPUs (AMD EPYC).", "HSE06+SOC single point with band energies (10 atoms, 36 k-points, bands at 5 k-points): 4.7 min on 32 vCPUs (AMD EPYC).", "Together these used 3.5 vCPU-hours."]}}